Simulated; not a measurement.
{"formula": "NdMg2Cu9", "space_group": "P6_3/mmc", "property": "electric field gradients and quadrupole couplings", "method": {"name": "r²SCAN", "program": "our DFT code", "known_error": "In our tests on 74 crystals, 83 quadrupole couplings of various elements lay typically 10% from the measured ones, and within 25% four times in five, though small ones can be far off."}, "notes": ["The gradients are for atoms at rest. Vzz is the tensor's principal value of largest size. A coupling is the size of eQVzz/h, for the isotope's tabulated quadrupole moment Q (Stone, IAEA, INDC(NDS)-0833, 2021). A site's number counts its element's sites in the structure's order.", "In our tests on five metals of lanthanides with 4f in the core, each relaxed in both codes, our DFT code's and VASP's gradients at atoms other than the lanthanide and Pt differed by up to a quarter, and small ones and their asymmetries by more.", "Any hyperfine field from the 4f moments of Nd is left out.", "The remaining notes are on the crystal's structure and ground state.", "Nd is calculated as trivalent, with its 4f electrons held in the core, so their moment and levels are left out. Its PAW file is pslibrary's, regenerated with an added f projector that was set by agreement with VASP."], "caution": "Some of these results are doubtful; see the notes after them.", "structure": {"cell": {"a": 5.007, "c": 16.052}, "sites": [["Nd", "2c", "1/3", "2/3", 0.25], ["Mg", "4f", "1/3", "2/3", 0.0311], ["Cu", "2a", 0, 0, 0], ["Cu", "2b", 0, 0, 0.25], ["Cu", "2d", "1/3", "2/3", 0.75], ["Cu", "12k", 0.1678, 0.3356, 0.6226]], "relaxed_in": "r²SCAN", "starting_structure": "a calculated one from the Materials Project"}, "values": {"sites": {"Nd": {"Vzz_1e21_V_per_m2": null}, "Mg": {"Vzz_1e21_V_per_m2": -0.02}, "Cu1": {"Vzz_1e21_V_per_m2": -4.06, "asymmetry": 0.0, "Vzz_axis": "along c", "isotope": "63Cu", "quadrupole_coupling_size_MHz": 21.6, "highest_NQR_line_MHz": 10.8}, "Cu2": {"Vzz_1e21_V_per_m2": -4.18, "asymmetry": 0.0, "Vzz_axis": "along c", "isotope": "63Cu", "quadrupole_coupling_size_MHz": 22.2, "highest_NQR_line_MHz": 11.1}, "Cu3": {"Vzz_1e21_V_per_m2": -4.94, "asymmetry": 0.0, "Vzz_axis": "along c", "isotope": "63Cu", "quadrupole_coupling_size_MHz": 26.3, "highest_NQR_line_MHz": 13.1}, "Cu4": {"Vzz_1e21_V_per_m2": -4.25, "asymmetry": 0.62, "Vzz_axis": "at 39° to its shortest bond (to Cu)", "isotope": "63Cu", "quadrupole_coupling_size_MHz": 22.6, "highest_NQR_line_MHz": 12.0}}}, "ground_state": {"method": "r²SCAN", "program": "our DFT code", "energy_above_hull_meV_per_atom": 0, "magnetic_order_without_4f_moments": "none"}, "notes_on_the_results": {"notes": ["In 10²¹ V/m², Vzz comes out as +7.51 (asymmetry 0.00) at Nd. That isn't given as a value, since the 4f electrons are frozen as a round shell, which leaves out their own gradient.", "By Löwdin's projections, Cu2's d orbitals hold 9.75 electrons, and dxy + dx²−y² − (dxz + dyz)/2 − dz² is 0.00, with z along the axis of Vzz; Cu3's d orbitals hold 9.74 electrons, and dxy + dx²−y² − (dxz + dyz)/2 − dz² is +0.01, with z along the axis of Vzz; Cu4's d orbitals hold 9.80 electrons, and dxy + dx²−y² − (dxz + dyz)/2 − dz² is +0.01, with z along the axis of Vzz. These counts move charge from anions to cations, so they compare only between sites with like neighbours, and to about 0.03 electron. A positive imbalance makes Vzz more positive, but uneven p orbitals, which aren't counted, often outweigh it.", "At Mg, a coarser mesh of k-points may change the gradient by up to a quarter, or by 0.04 × 10²¹ V/m² where it is small.", "At Mg the asymmetry comes out as 0.00, and 25Mg's coupling and highest NQR line as 0.107 and 0.032 MHz. Only Vzz is given as a value, and it shows only that the gradient is near zero, since in a metal so small a one may be mostly the k-mesh's noise."]}, "run_times": {"this_property": ["Our DFT code, r²SCAN single point with electric field gradients, 2 runs (24 atoms): 21 s (300 k-points) and 34 s (676 k-points) on 16 vCPUs (AMD EPYC).", "Our DFT code, r²SCAN single point (24 atoms, 400 k-points): 38 s on 16 vCPUs (AMD EPYC).", "Together these used 25 vCPU-minutes."]}}